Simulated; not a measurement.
{"formula": "Nb4InC2O", "space_group": "P-6m2", "property": "electric field gradients and quadrupole couplings", "method": {"name": "r²SCAN", "program": "dft", "known_error": "In our tests on 74 crystals, 83 quadrupole couplings of various elements lay typically 10% from the measured ones, and within 25% four times in five, though small ones can be far off."}, "notes": ["The gradients are for atoms at rest. Vzz is the tensor's principal value of largest size. A coupling is the size of eQVzz/h, for the isotope's tabulated quadrupole moment Q (Stone, IAEA, INDC(NDS)-0833, 2021). A site's number counts its element's sites in the structure's order.", "Spin–orbit coupling is left out, which can move the gradients at and beside In. In our tests it moved some heavy elements' by next to nothing, and Bi's in Bi₂Se₃ by over half.", "At Nb1, Nb2, C and O, a coarser mesh of k-points may change the gradient by up to a quarter, or by 0.04 × 10²¹ V/m² where it is small."], "values": {"sites": {"Nb1": {"Vzz_1e21_V_per_m2": 2.49, "asymmetry": 0.0, "isotope": "93Nb", "quadrupole_coupling_size_MHz": 19.3, "highest_NQR_line_MHz": 3.21}, "Nb2": {"Vzz_1e21_V_per_m2": 3.35, "asymmetry": 0.0, "isotope": "93Nb", "quadrupole_coupling_size_MHz": 25.9, "highest_NQR_line_MHz": 4.32}, "In": {"Vzz_1e21_V_per_m2": -22.7, "asymmetry": 0.0, "Vzz_axis": "along c", "isotope": "115In", "quadrupole_coupling_size_MHz": 424, "highest_NQR_line_MHz": 70.7}, "C": {"Vzz_1e21_V_per_m2": 0.37, "asymmetry": 0.0}, "O": {"Vzz_1e21_V_per_m2": 0.53, "asymmetry": 0.0, "isotope": "17O", "quadrupole_coupling_size_MHz": 0.327, "highest_NQR_line_MHz": 0.098}}}, "structure": {"cell": {"a": 3.188, "c": 12.47}, "sites": [["Nb", "2g", 0, 0, 0.3781], ["Nb", "2h", "1/3", "2/3", 0.1952], ["In", "1a", 0, 0, 0], ["C", "2i", "2/3", "1/3", 0.2867], ["O", "1d", "1/3", "2/3", 0.5]], "relaxed_in": "r²SCAN", "starting_structure": "a calculated one from the Open Quantum Materials Database"}, "ground_state": {"method": "r²SCAN", "program": "dft", "energy_above_hull_meV_per_atom": 104, "magnetic_order": "none"}, "notes_on_the_results": {"notes": ["By Löwdin's projections, In's p orbital along the axis of Vzz holds 0.99 electrons, and the two across it 0.63 each on average. These counts move charge from anions to cations, so they compare only between sites with like neighbours, and to about 0.03 electron. In our tests such counts followed large changes of a gradient, but not always those of about 10%."]}, "run_times": {"this_property": ["r²SCAN single point with electric field gradients (8 atoms, 4,732 k-points): 10 s on 16 vCPUs (AMD EPYC).", "r²SCAN single point with electric field gradients (8 atoms, 2,000 k-points): 53 s on 4 vCPUs (Intel Xeon).", "r²SCAN single point (8 atoms, 1,024 k-points): 32 s on 4 vCPUs (Intel Xeon).", "Together these used 8.3 vCPU-minutes."]}}